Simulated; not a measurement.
{"formula": "Sc2Se2S", "space_group": "C2/m", "property": "infrared spectrum", "method": {"name": "r²SCAN, from the harmonic vibrations at Γ and the Born charges", "program": "dft", "known_error": "In our tests of r²SCAN on 200 measured infrared and Raman lines of 41 crystals, half of the frequencies were within 1.6% and nine in ten within 7%, soft ones worst, but no intensity was compared with a measurement."}, "notes": ["By symmetry, the optical modes are 10Ag + 5Bg, seen in Raman spectra alone; and 4Au + 8Bu, seen in infrared spectra alone.", "Only a few kinds of bond are examined in naming a mode's motion, so it may also stretch others.", "The lines are at their harmonic, transverse frequencies. Stability away from Γ wasn't calculated. Intensities are areas, averaged over directions and for a mole of the formula as it's written. A relative one has the largest as 100, and is null where symmetry forbids the line. Brackets give the direction of the field that is absorbed. Only the main shares of the kinetic energy are given.", "The remaining notes are on the crystal's structure and ground state.", "The gap in r²SCAN is typically 20 to 30% too narrow, by our tests."], "caution": "Some of these results are doubtful; see the notes after them.", "structure": {"cell": {"a": 12.146, "b": 5.434, "c": 7.76, "beta": 112.04}, "sites": [["Sc", "4i", 0.0078, 0, 0.279], ["Sc", "4i", 0.3284, 0, 0.9026], ["Se", "4i", 0.1663, 0, 0.0789], ["Se", "4i", 0.4914, 0, 0.756], ["S", "4i", 0.154, 0, 0.602]], "relaxed_in": "r²SCAN", "starting_structure": "a calculated one from the Alexandria database"}, "values": {"infrared_active_lines": 12, "strongest_line_cm-1": 336, "its_intensity_km_per_mol": 1068, "total_intensity_km_per_mol": 3835, "highest_polar_longitudinal_frequency_cm-1": 432, "lines": [{"frequency_cm-1": 89, "symmetry": "Ag", "relative_intensity": null, "raman_active": true, "kinetic_energy": "Se 58%, Sc 34%"}, {"frequency_cm-1": 93, "symmetry": "Bg", "relative_intensity": null, "raman_active": true, "kinetic_energy": "Sc 51%, Se 46%"}, {"frequency_cm-1": 101, "symmetry": "Bg", "relative_intensity": null, "raman_active": true, "kinetic_energy": "S 67%, Se 23%"}, {"frequency_cm-1": 112, "symmetry": "Au (∥ b)", "relative_intensity": 1, "raman_active": false, "kinetic_energy": "Sc 45%, Se 32%, S 23%"}, {"frequency_cm-1": 114, "symmetry": "Bu (⊥ b)", "relative_intensity": 2, "raman_active": false, "kinetic_energy": "Se 66%, Sc 25%"}, {"frequency_cm-1": 116, "symmetry": "Ag", "relative_intensity": null, "raman_active": true, "kinetic_energy": "Se 88%"}, {"frequency_cm-1": 120, "symmetry": "Bg", "relative_intensity": null, "raman_active": true, "kinetic_energy": "Sc 42%, Se 30%, S 28%"}, {"frequency_cm-1": 129, "symmetry": "Au (∥ b)", "relative_intensity": 9, "raman_active": false, "kinetic_energy": "S 64%, Sc 24%"}, {"frequency_cm-1": 136, "symmetry": "Ag", "relative_intensity": null, "raman_active": true, "kinetic_energy": "Sc 55%, Se 28%, S 17%"}, {"frequency_cm-1": 137, "symmetry": "Bu (⊥ b)", "relative_intensity": 5, "raman_active": false, "kinetic_energy": "Se 61%, Sc 30%"}, {"frequency_cm-1": 140, "symmetry": "Ag", "relative_intensity": null, "raman_active": true, "kinetic_energy": "Se 76%, Sc 19%"}, {"frequency_cm-1": 142, "symmetry": "Bu (⊥ b)", "relative_intensity": 15, "raman_active": false, "kinetic_energy": "Se 76%, Sc 17%", "motion": "stretches Sc–Se"}, {"frequency_cm-1": 151, "symmetry": "Ag", "relative_intensity": null, "raman_active": true, "kinetic_energy": "Se 88%"}, {"frequency_cm-1": 172, "symmetry": "Bu (⊥ b)", "relative_intensity": 32, "raman_active": false, "kinetic_energy": "Se 54%, Sc 42%", "motion": "stretches Sc–Se"}, {"frequency_cm-1": 178, "symmetry": "Ag", "relative_intensity": null, "raman_active": true, "kinetic_energy": "Sc 60%, Se 36%", "motion": "stretches Sc–Se"}, {"frequency_cm-1": 188, "symmetry": "Bg", "relative_intensity": null, "raman_active": true, "kinetic_energy": "Se 50%, Sc 49%", "motion": "stretches Sc–Se"}, {"frequency_cm-1": 192, "symmetry": "Au (∥ b)", "relative_intensity": 94, "raman_active": false, "kinetic_energy": "Sc 57%, Se 42%", "motion": "stretches Sc–Se"}, {"frequency_cm-1": 205, "symmetry": "Au (∥ b)", "relative_intensity": 4, "raman_active": false, "kinetic_energy": "Se 58%, Sc 42%", "motion": "stretches Sc–Se"}, {"frequency_cm-1": 206, "symmetry": "Bg", "relative_intensity": null, "raman_active": true, "kinetic_energy": "Se 51%, Sc 48%", "motion": "stretches Sc–Se"}, {"frequency_cm-1": 220, "symmetry": "Bu (⊥ b)", "relative_intensity": 60, "raman_active": false, "kinetic_energy": "Sc 72%, S 18%", "motion": "stretches Sc–Se"}, {"frequency_cm-1": 241, "symmetry": "Ag", "relative_intensity": null, "raman_active": true, "kinetic_energy": "Sc 77%, Se 22%", "motion": "stretches Sc–Se"}, {"frequency_cm-1": 244, "symmetry": "Ag", "relative_intensity": null, "raman_active": true, "kinetic_energy": "Sc 62%, S 34%", "motion": "stretches Sc–S and Sc–Se"}, {"frequency_cm-1": 249, "symmetry": "Bu (⊥ b)", "relative_intensity": 12, "raman_active": false, "kinetic_energy": "Sc 81%, Se 17%", "motion": "stretches Sc–Se"}, {"frequency_cm-1": 310, "symmetry": "Bu (⊥ b)", "relative_intensity": 26, "raman_active": false, "kinetic_energy": "S 55%, Sc 43%", "motion": "stretches Sc–S"}, {"frequency_cm-1": 310, "symmetry": "Ag", "relative_intensity": null, "raman_active": true, "kinetic_energy": "Sc 65%, S 35%", "motion": "stretches Sc–S and Sc–Se"}, {"frequency_cm-1": 336, "symmetry": "Bu (⊥ b)", "relative_intensity": 100, "raman_active": false, "kinetic_energy": "S 73%, Sc 25%", "motion": "stretches Sc–S"}, {"frequency_cm-1": 345, "symmetry": "Ag", "relative_intensity": null, "raman_active": true, "kinetic_energy": "S 90%", "motion": "stretches Sc–S"}]}, "ground_state": {"method": "r²SCAN", "program": "dft", "energy_above_hull_meV_per_atom": 68, "magnetic_order": "none"}, "notes_on_the_results": {"notes": ["The second strongest line, at 192 cm⁻¹, is 94% as strong as the strongest, so a small error could make them change places.", "The Born charges, as means over directions and each element's atoms, are 4.09 for Sc, −2.64 for Se and −2.89 for S. A line's dipole needn't follow from the mean Born charges, since their principal values run from 2.92 to 5.18 for Sc, from −3.74 to −1.50 for Se and from −5.06 to −1.08 for S.", "The remaining notes are on the crystal's structure and ground state.", "Another structure of this formula, one from Alexandria in space group Immm, lies 33 meV per atom below the crystal."]}, "run_times": {"this_property": ["r²SCAN DFPT Γ-point phonons, permittivity and Born charges with their ground state (10 atoms, 100 k-points, further k-points of its own for the field's response): 69 s on 16 vCPUs (AMD EPYC)."]}}